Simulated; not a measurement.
{"subject": "A step of wet etching: the Ge–Ge bond of GeH(OH)₂–GeH₃, attacked in water by ClO⁻, as an oxidant, with 3 further water molecules", "context": "The cluster is a free molecule that stands for one site of germanium, with no lattice to hold it. The etchant is met in alkaline hypochlorite. Clusters and etchants are crossed systematically, so this needn't be a workable etch, and one step's rate isn't a film's etch rate.", "cluster_smiles": "[OH][GeH:1]([OH])[GeH3:2]", "etchant_smiles": "[O-:3][Cl:4]", "numbered_atoms": "1 is the centre, 2 leaves it, and 3 or an atom like it attacks, and parts from 4. Protons on N, O, S and halogens are free to move, so the names are of the starting forms.", "total_charge": -1, "method": {"search": "A learned potential (OrbMol-v2), with a correction for the solvent that we fitted to DFT, searched at random for the complexes, intermediates and saddles, with protons passing directly or by way of the other molecules. It kept only paths on which the named etchant breaks the named bond, though a water may bind the centre too, and which leave the cluster's other bonds whole. So an attack by another of the molecules, on another bond or on a capping group may be faster. Most of that search ran on a quicker network that we taught to copy the potential, which then refined the lowest. All structures are closed shells, so no path by way of radicals, or of the solid's own electrons and holes, was searched.", "structures_and_vibrations": "B3LYP-D4 in PySCF, in a C-PCM continuum of water with SMD's radii (but at least 2 Å for metals), then converged the lowest candidates, followed each saddle downhill to both its ends by relaxations in short steps, and gave the vibrations, by differences of its forces. Its basis is def2-SVP on H to F, and def2-TZVP on heavier atoms without the main groups' f functions, with diffuse functions on N, chalcogens and halogens. Every structure, vibration and energy here is from DFT or beyond. ", "energies": "Final energies are single points by PySCF, in the def2-TZVPD basis with density fitting, in SMD's continuum of water at 25 °C, with SMD18's radii for Br and I and at least 2 Å for each metal. Elements past Kr have def2's scalar-relativistic core potentials, and there is no other relativity, no spin–orbit coupling and no counterpoise correction. The second continuum is C-PCM, with 1.2 times the van der Waals radii (1.32 Å for H, and at least 2.4 Å for metals) and no surface tensions. The values in a vacuum are on the same structures. There most ions with two or more negative charges don't bind their last electrons, which only the basis holds in. CCSD(T) is a composite estimate of its basis limit in a vacuum, with ωB97M-V's solvation energy added: Hartree–Fock in quadruple zeta, MP2's correlation extrapolated from triple and quadruple zeta (both by PySCF), and Psi4's DLPNO-CCSD(T) less its local MP2 in triple zeta, with its normal cut-offs, but for a tight one on pairs and looser ones on triples. The bases are jun-cc-pV(n+d)Z for H, B to F and Al to Cl, cc-pwCVnZ for the d block, and aug-cc-pwCVnZ less its highest diffuse shell for the heavier p block, with core potentials from Cu on. The d block's outer cores and the heavier p block's d shells are correlated, and other cores are frozen. On 14 small reactions of ours, the local approximation was 0.014 eV (0.6% of their mean size) from canonical CCSD(T) on average, and at most 0.04 eV (3%), and bound every complex a little too weakly.", "charges_and_bond_orders": "Charges, Wiberg's bond orders (both in intrinsic atomic orbitals) and frontier levels are ωB97M-V's in SMD. Atoms are numbered by their lines in that point's own structure, and angles are in degrees.", "free_energies": "A free energy adds to each method's energy the zero-point and thermal terms of a rigid rotor and harmonic oscillator, with Grimme's free-rotor entropy for soft modes, at 1 mol/L. Each state is the lowest arrangement that was found for it, with no symmetry number or entropy of conformers, so values are for one bond. Changes of conformer and of hydrogen bonds, the moves of protons away from an intermediate's centre or within the reactants' and products' complexes, and a metal's uptake of water are all taken to be fast.", "barriers_and_rates": "The barrier is the largest rise in free energy along the path, from the separate reactants, their complex, or any intermediate that is reached before that rise's top. B3LYP-D4, with estimated thermal terms, judges which minima off the path are so reached. But where such a minimum seemed deep enough to raise the barrier, and its way in lay within about 30 kJ/mol of that top, ωB97M-V at 25 °C settles it for all methods. Every method's barrier is along the path that is lowest by ωB97M-V, which needn't be its own lowest. Rates are Eyring's, with no tunnelling or recrossing. The continuum is that of pure water at 25 °C at every temperature, which is a rough stand-in for a hot or concentrated bath, and its own entropy is counted in the energy. Bringing molecules together costs a gas's entropy here, so a barrier from the separate reactants probably grows too fast with temperature, by roughly 15 kJ/mol in 100 K, and these rates give no reliable activation energy."}, "known_errors": "These calculations missed their check against measurements, in every method. On 31 measured rates of molecules in water, ωB97M-V's barriers are 13 kJ/mol (17%) off on average, which is over a hundredfold in rate. It orders 49 of 53 clearly different pairs of molecules' rates rightly, but its differences are about as far off as the measured ones are large. Against 19 etch rates of Si, Ge and their compounds, each taken as one site's barrier, it's 27 kJ/mol (30%) off, and orders only 16 of 21 clear pairs rightly, so it doesn't predict selectivities. Its 22 activation energies are 30 kJ/mol (51%) too low on average. No molecule tested an oxidation, fluoride's attack on Si, or any bond of Si or Ge but Si–O, and nothing tested HfO₂, ZrO₂, a low-k film or any III–V compound but AlN. For bonds of Ge, ωB97M-V rightly makes SiGe slower than Si in TMAH, but with a barrier 40 kJ/mol (46%) too high. That of Ge in H₂O₂ is 57 (83%) too high, which wrongly makes it slower than Si there, though it really etches far faster. The products' complex is the lowest oxidised form that was found, which may lie further steps beyond the last saddle. The search sought only the transfer of the oxidant's O, and not of its Cl, which may be much faster. In our own tests, three new searches in place of the one, with an earlier and less thorough way of following them up, moved 102 barriers by 4 kJ/mol (6%) on average, 13 of them by over 10, and by at most 26. Converging and vibrating the structures again in a triple-zeta basis on every atom moved 21 smaller cases' barriers by 1.2 kJ/mol (1.4%) on average, and by at most 4. The forces leave out the grid's response. Adding it, on a finer grid, moved 34 structures' free energies by 0.3 kJ/mol on average (0.4% of a typical barrier), and by at most 3.", "separate_reactants": {"about": "The zero of every level is the cluster alone at 1 mol/L, and the etchant together with its waters at 1 mol/L, each in the continuum.", "cluster": {"centre": "Ge2", "centre's_charge": 1.05, "centre's_neighbours": [{"atoms": "Ge2–Ge4", "group": "GeH₃, which leaves", "length_ang": 2.439, "bond_order": 0.94, "charge": 0.25}, {"atoms": "Ge2–O1", "group": "OH", "length_ang": 1.823, "bond_order": 0.74, "charge": -0.89, "hydrogen_bonds_accepted": 0, "angle_from_the_leaving_atom": 111}, {"atoms": "Ge2–O3", "group": "OH", "length_ang": 1.823, "bond_order": 0.74, "charge": -0.89, "hydrogen_bonds_accepted": 0, "angle_from_the_leaving_atom": 111}, {"atoms": "Ge2–H6", "group": "H", "length_ang": 1.534, "bond_order": 0.93, "charge": -0.1, "angle_from_the_leaving_atom": 121}], "highest_filled_eV": -9.793, "lowest_empty_eV": 1.009}, "etchant_with_its_waters": {"molecules": "OCl⁻ + 3 H₂O", "highest_filled_eV": -9.177, "imaginary_modes_counted_as_real_per_cm": ["35i"]}}, "mechanism": "oxidation in several steps", "lowest_path_found": [{"point": "the reactants' complex", "molecules": "Ge₂H₆O₂ + OCl⁻ + 3 H₂O", "free_energy_at_25_C_kJ_per_mol": {"ωB97M-V": 22.8, "PBE0-D3(BJ)": 19.1, "r²SCAN-D4": 14.9, "LC-ωPBE-D3(BJ)": 25.2, "ωB97M-V in C-PCM": 15.2}, "energy_without_thermal_terms_by_ωB97M-V_kJ_per_mol": -49.7, "centre": "Ge2", "centre's_charge": 1.04, "centre's_neighbours": [{"atoms": "Ge2–Ge4", "group": "GeH₃, which leaves", "length_ang": 2.44, "bond_order": 0.93, "charge": 0.22}, {"atoms": "Ge2–O1", "group": "OH", "length_ang": 1.817, "bond_order": 0.74, "charge": -0.89, "hydrogen_bonds_accepted": 1, "angle_from_the_leaving_atom": 110}, {"atoms": "Ge2–O3", "group": "OH", "length_ang": 1.815, "bond_order": 0.76, "charge": -0.91, "hydrogen_bonds_accepted": 0, "angle_from_the_leaving_atom": 110}, {"atoms": "Ge2–H11", "group": "H", "length_ang": 1.536, "bond_order": 0.93, "charge": -0.1, "angle_from_the_leaving_atom": 119}]}, {"point": "held point 1", "what": "No lower saddle was found for this part, in which Ge2–O5 forms. In its place this is the structure relaxed with Ge2–Cl6 held apart, from which DFT falls to this part's other end when it's let go. But that descent doesn't close the held bond, and stops with those atoms still 3.62 Å apart.", "force_left_on_that_bond_eV_per_ang": 0.09, "free_energy_at_25_C_kJ_per_mol": {"ωB97M-V": 32.6, "PBE0-D3(BJ)": 35.6, "r²SCAN-D4": 31.2, "LC-ωPBE-D3(BJ)": 38.0, "ωB97M-V in C-PCM": 26.9}, "energy_without_thermal_terms_by_ωB97M-V_kJ_per_mol": -34.3, "note": "By ωB97M-V, with the thermal terms, it lies under a neighbouring minimum, and so is no barrier from that side.", "centre": "Ge2", "centre's_charge": 1.03, "centre's_neighbours": [{"atoms": "Ge2–Ge4", "group": "GeH₃, which leaves", "length_ang": 2.432, "bond_order": 0.94, "charge": 0.26}, {"atoms": "Ge2–O1", "group": "OH", "length_ang": 1.836, "bond_order": 0.69, "charge": -0.86, "hydrogen_bonds_accepted": 1, "angle_from_the_leaving_atom": 113}, {"atoms": "Ge2–O3", "group": "OH", "length_ang": 1.84, "bond_order": 0.7, "charge": -0.91, "hydrogen_bonds_accepted": 0, "angle_from_the_leaving_atom": 109}, {"atoms": "Ge2–Cl6", "group": "Cl(O)", "length_ang": 3.817, "bond_order": 0, "charge": 0.06, "hydrogen_bonds_accepted": 1, "angle_from_the_leaving_atom": 77}, {"atoms": "Ge2–H11", "group": "H", "length_ang": 1.534, "bond_order": 0.9, "charge": -0.11, "angle_from_the_leaving_atom": 123}]}, {"point": "intermediate 1", "what": "an adduct", "molecules": "Ge₂H₆O₃Cl⁻ + 3 H₂O", "free_energy_at_25_C_kJ_per_mol": {"ωB97M-V": 33.7, "PBE0-D3(BJ)": 39.3, "r²SCAN-D4": 28.5, "LC-ωPBE-D3(BJ)": 44.3, "ωB97M-V in C-PCM": 23.4}, "energy_without_thermal_terms_by_ωB97M-V_kJ_per_mol": -42.9, "centre": "Ge2", "centre's_charge": 1.02, "centre's_neighbours": [{"atoms": "Ge2–Ge4", "group": "GeH₃, which leaves", "length_ang": 2.454, "bond_order": 0.91, "charge": 0.23}, {"atoms": "Ge2–O1", "group": "OH", "length_ang": 1.852, "bond_order": 0.67, "charge": -0.85, "hydrogen_bonds_accepted": 1, "angle_from_the_leaving_atom": 125}, {"atoms": "Ge2–O3", "group": "OH", "length_ang": 1.92, "bond_order": 0.57, "charge": -0.89, "hydrogen_bonds_accepted": 1, "angle_from_the_leaving_atom": 92}, {"atoms": "Ge2–O5", "group": "O(Cl)", "length_ang": 2.128, "bond_order": 0.36, "charge": -0.74, "hydrogen_bonds_accepted": 1, "angle_from_the_leaving_atom": 82}, {"atoms": "Ge2–H11", "group": "H", "length_ang": 1.543, "bond_order": 0.89, "charge": -0.13, "angle_from_the_leaving_atom": 124}]}, {"point": "saddle 1", "what": "Between the two ends of its descents, Ge4–O5 forms, Ge2–Ge4 breaks and O5–Cl6 breaks.", "unstable_mode_per_cm": "398i", "that_mode_mostly_changes": ["O5–Cl6", "Ge4–O5"], "free_energy_at_25_C_kJ_per_mol": {"ωB97M-V": 87.5, "PBE0-D3(BJ)": 72.7, "r²SCAN-D4": 40.9, "LC-ωPBE-D3(BJ)": 117.4, "ωB97M-V in C-PCM": 74.1}, "energy_without_thermal_terms_by_ωB97M-V_kJ_per_mol": 11.8, "centre": "Ge2", "centre's_charge": 1.15, "centre's_neighbours": [{"atoms": "Ge2–Ge4", "group": "GeH₃(O), which leaves", "length_ang": 2.571, "bond_order": 0.66, "charge": 0.25}, {"atoms": "Ge2–O1", "group": "OH", "length_ang": 1.842, "bond_order": 0.68, "charge": -0.85, "hydrogen_bonds_accepted": 1, "angle_from_the_leaving_atom": 131}, {"atoms": "Ge2–O3", "group": "OH", "length_ang": 1.899, "bond_order": 0.57, "charge": -0.87, "hydrogen_bonds_accepted": 1, "angle_from_the_leaving_atom": 91}, {"atoms": "Ge2–O5", "group": "O(Cl)(Ge)", "length_ang": 1.925, "bond_order": 0.55, "charge": -0.65, "hydrogen_bonds_accepted": 1, "angle_from_the_leaving_atom": 67}, {"atoms": "Ge2–H11", "group": "H", "length_ang": 1.542, "bond_order": 0.88, "charge": -0.13, "angle_from_the_leaving_atom": 118}], "other_changing_bonds": [{"atoms": "Ge4–O5", "length_ang": 2.538, "bond_order": 0.2}, {"atoms": "O5–Cl6", "length_ang": 1.947, "bond_order": 0.73}]}, {"point": "the products' complex", "molecules": "Ge₂H₆O₃ + Cl⁻ + 3 H₂O", "free_energy_at_25_C_kJ_per_mol": {"ωB97M-V": -343.1, "PBE0-D3(BJ)": -331.2, "r²SCAN-D4": -342.6, "LC-ωPBE-D3(BJ)": -339.1, "ωB97M-V in C-PCM": -356.9}, "energy_without_thermal_terms_by_ωB97M-V_kJ_per_mol": -426.5, "centre": "Ge2", "centre's_charge": 1.47, "centre's_neighbours": [{"atoms": "Ge2–Ge4", "group": "GeH₃(O), which leaves", "length_ang": 3.256, "bond_order": 0, "charge": 0.81}, {"atoms": "Ge2–O1", "group": "OH", "length_ang": 1.785, "bond_order": 0.79, "charge": -0.89, "hydrogen_bonds_accepted": 0}, {"atoms": "Ge2–O3", "group": "OH", "length_ang": 1.784, "bond_order": 0.79, "charge": -0.91, "hydrogen_bonds_accepted": 0}, {"atoms": "Ge2–O5", "group": "O(Ge)", "length_ang": 1.793, "bond_order": 0.73, "charge": -0.93, "hydrogen_bonds_accepted": 1}, {"atoms": "Ge2–H11", "group": "H", "length_ang": 1.523, "bond_order": 0.9, "charge": -0.1}]}], "barrier": {"at_25_C_kJ_per_mol": {"ωB97M-V": 87.5, "PBE0-D3(BJ)": 72.7, "r²SCAN-D4": 40.9, "LC-ωPBE-D3(BJ)": 117.4, "ωB97M-V in C-PCM": 74.1}, "range_over_the_methods_kJ_per_mol": 76.5, "that_range_as_percent_of_ωB97M-V's_barrier": 87, "by_ωB97M-V_it_runs": "from the separate reactants to saddle 1", "its_parts_by_ωB97M-V_kJ_per_mol": {"energy_in_a_vacuum": -62.5, "the_continuum": 74.3, "zero_point_energy": 13.7, "thermal_enthalpy": -4.7, "minus_T_times_entropy": 66.7}, "the_same_rise_by_the_structures'_B3LYP-D4_kJ_per_mol": 65.6}, "rates": [{"celsius": 25, "barrier_by_ωB97M-V_kJ_per_mol": 87.5, "log10_of_the_rate_per_second_with_1_mol_per_L_of_etchant": {"ωB97M-V": -2.5, "PBE0-D3(BJ)": 0.1, "r²SCAN-D4": 5.6, "LC-ωPBE-D3(BJ)": -7.8, "ωB97M-V in C-PCM": -0.2}, "log10_of_the_dilute_rate_constant_from_the_separate_reactants_by_ωB97M-V_L_per_mol_s": -2.5}, {"celsius": 80, "barrier_by_ωB97M-V_kJ_per_mol": 99.2, "log10_of_the_rate_per_second_with_1_mol_per_L_of_etchant": {"ωB97M-V": -1.8, "PBE0-D3(BJ)": 0.4, "r²SCAN-D4": 5.1, "LC-ωPBE-D3(BJ)": -6.2, "ωB97M-V in C-PCM": 0.2}}], "net_reaction": {"about": "That bond's reaction with the neutral reagent, between separate molecules in the continuum with no explicit water, each at 1 mol/L but for water, which is pure. The path's own products may differ from these, as by taking up water. Against eight measured equilibria, ωB97M-V's net reactions are 28 kJ/mol (109%) too favourable for the four in which HF replaces a borate's OH, and 6 (47%) off on average for the rest.", "smiles": "OCl + [OH][GeH]([OH])[GeH3] >> Cl + [OH][GeH]([OH])[O][GeH3]", "free_energy_at_25_C_kJ_per_mol": {"ωB97M-V": -289.0, "PBE0-D3(BJ)": -273.6, "r²SCAN-D4": -285.8, "LC-ωPBE-D3(BJ)": -292.0, "CCSD(T)": -290.8, "ωB97M-V in C-PCM": -292.1}, "energy_without_thermal_terms_by_ωB97M-V_kJ_per_mol": -292.7}, "other_saddles_or_held_points": {"about": "These are the structures' own B3LYP-D4 energies, with no thermal terms, above the reactants' complex. None is on the paths above.", "list": [{"between": ["the reactants' complex", "the products' complex"], "is_a_saddle": true, "energy_kJ_per_mol": 56.9, "changing_bonds_ang": ["Ge–Ge 2.56", "Ge–O 1.98", "Ge–O 2.53", "O–Cl 1.90"]}]}, "starts_in_the_search": 8813, "series": ["Ge–GeH₃, with H or OH on the centre, in which what changes is the number of OH groups on the centre", "GeH(OH)₂–GeH₃ with each etchant"], "structures_ang": {"the separate cluster": ["O -1.047 -1.792 -0.688", "Ge -0.960 -0.060 -0.128", "O -1.459 -0.061 1.626", "Ge 1.295 0.834 -0.391", "H -0.234 -2.281 -0.481", "H -2.161 0.590 -0.828", "H -0.713 -0.266 2.212", "H 1.329 2.286 0.114", "H 2.259 -0.032 0.440", "H 1.692 0.783 -1.876"], "the reactants' complex": ["O 1.154 -0.427 1.325", "Ge 2.050 0.012 -0.193", "O 2.346 -1.541 -1.083", "Ge 0.692 1.523 -1.544", "O -1.236 -1.222 0.491", "Cl -1.876 -2.420 1.515", "O -2.379 1.114 1.026", "O -0.231 -2.370 -1.673", "O -0.058 1.863 2.438", "H 0.240 -0.762 1.071", "H 3.440 0.468 0.278", "H 1.476 -1.898 -1.389", "H 1.367 1.744 -2.912", "H 0.541 2.879 -0.830", "H -0.699 0.903 -1.759", "H -2.004 0.206 0.819", "H -3.139 0.947 1.603", "H -0.587 -1.886 -2.432", "H -0.656 -1.942 -0.870", "H -0.922 1.707 1.995", "H 0.481 1.103 2.125"], "held point 1": ["O 1.576 -0.508 1.253", "Ge 1.089 -0.627 -0.513", "O 2.380 -1.820 -1.057", "Ge 1.405 1.460 -1.718", "O -0.978 0.763 0.419", "Cl -0.758 1.920 1.648", "O -2.341 -1.200 1.546", "O -0.037 -2.371 2.635", "O -2.473 1.818 -1.505", "H 1.184 0.284 1.658", "H -0.152 -1.515 -0.681", "H 3.246 -1.392 -1.152", "H 0.307 1.612 -2.787", "H 2.780 1.443 -2.420", "H 1.350 2.648 -0.745", "H -1.850 -0.448 1.090", "H -2.707 -1.732 0.824", "H -0.896 -2.036 2.290", "H 0.617 -1.784 2.198", "H -1.846 2.049 -2.206", "H -1.897 1.436 -0.779"], "intermediate 1": ["O -0.942 -1.079 1.201", "Ge 0.684 -0.195 1.247", "O -0.206 1.403 1.830", "Ge 1.705 0.958 -0.665", "O 1.521 -1.895 0.279", "Cl 1.431 -3.406 1.083", "O -2.122 -0.221 -1.126", "O -0.067 -2.090 -2.011", "O -1.610 2.424 -0.252", "H -0.809 -2.026 1.042", "H 1.440 -0.547 2.545", "H -0.768 1.235 2.602", "H 1.882 2.447 -0.297", "H 0.825 0.874 -1.923", "H 3.093 0.378 -0.998", "H -1.962 0.742 -1.019", "H -1.807 -0.578 -0.260", "H -0.742 -1.402 -1.839", "H 0.518 -2.049 -1.219", "H -1.103 2.090 0.539", "H -0.962 2.935 -0.759"], "saddle 1": ["O -0.890 -1.157 1.390", "Ge 0.717 -0.259 1.348", "O -0.243 1.348 1.665", "Ge 1.991 0.813 -0.611", "O 1.542 -1.554 0.186", "Cl 1.468 -3.468 0.534", "O -2.309 -0.454 -0.889", "O -0.179 -1.828 -2.125", "O -1.683 2.237 -0.460", "H -0.729 -2.097 1.207", "H 1.466 -0.468 2.679", "H 0.380 2.066 1.859", "H 2.332 2.196 0.007", "H 1.014 1.038 -1.780", "H 3.305 0.218 -1.148", "H -2.173 0.520 -0.881", "H -1.899 -0.734 -0.036", "H -0.955 -1.316 -1.806", "H 0.447 -1.774 -1.373", "H -1.162 1.952 0.338", "H -2.440 2.724 -0.104"], "the products' complex": ["O -0.202 -2.662 -1.028", "Ge 0.566 -2.075 0.473", "O -0.652 -1.634 1.700", "Ge 2.407 0.541 1.081", "O 1.456 -0.590 0.005", "Cl -2.432 -0.809 -2.232", "O 0.212 0.923 -1.930", "O -0.681 2.511 0.122", "O -2.281 0.312 0.733", "H -0.903 -2.061 -1.384", "H 1.473 -3.166 1.025", "H -1.247 -0.901 1.382", "H 3.600 -0.255 1.634", "H 1.472 1.027 2.199", "H 2.833 1.666 0.132", "H -0.610 0.422 -2.128", "H 0.699 0.336 -1.304", "H -1.189 3.264 -0.215", "H -0.342 2.044 -0.684", "H -1.754 1.135 0.597", "H -2.423 -0.028 -0.180"]}, "run_times": ["search by a learned potential (OrbMol-v2) plus a model of solvation, 3 runs (11 to 21 atoms): 72 to 1,087 s each on 16 vCPUs (AMD EPYC).", "convergence of saddles, with the descents to their ends, by B3LYP-D4 in C-PCM water, in PySCF, 3 runs (21 atoms): 349 to 876 s each on 8 vCPUs (AMD EPYC, Intel Xeon).", "relaxation of the lowest candidates by B3LYP-D4 in C-PCM water, in PySCF, 3 runs (21 atoms): 453 to 524 s each on 8 vCPUs (AMD EPYC, Intel Xeon).", "vibrations by B3LYP-D4 in C-PCM water, in PySCF, 5 runs (21 atoms): 534 to 805 s each on 16 vCPUs (AMD EPYC).", "def2-TZVPD single points in PySCF, in four functionals in SMD water, and in ωB97M-V also in C-PCM and a vacuum, 11 runs (2 to 21 atoms): 9 to 1,034 s each on 4 vCPUs (AMD EPYC, Intel Xeon).", "search by a learned potential (OrbMol-v2) plus a model of solvation, 3 runs (2 to 10 atoms): 9 to 240 s each on 4 vCPUs (AMD EPYC).", "relaxation of the lowest candidates by B3LYP-D4 in C-PCM water, in PySCF, 5 runs (2 to 11 atoms): 16 to 349 s each on 4 vCPUs (AMD EPYC, Intel Xeon).", "vibrations by B3LYP-D4 in C-PCM water, in PySCF, 5 runs (2 to 11 atoms): 7 to 213 s each on 4 vCPUs (AMD EPYC)."]}